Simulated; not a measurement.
{"formula": "Li4FeRuO6", "space_group": "C2", "property": "refractive index and optical absorption", "method": {"name": "r²SCAN+U by independent particles, moved to HSE06's gap, without excitons, local fields, phonons or spin–orbit coupling", "program": "dft", "known_error": "We have no test on magnets, and in our tests on 54 other crystals with direct gaps over 1.2 eV, it missed the refractive index measured below the gap by 3% on average."}, "notes": ["In a magnet one shift for all transitions is crude, and those within an ion's own shell, which colour many such crystals, are missing.", "The onsets share the error of HSE06's gap. In our tests on 44 magnetic insulators of 3d metals, HSE06 missed the measured gap, mostly an edge of absorption, by 0.7 eV on average, and was usually too wide.", "The remaining notes are on the crystal's structure and ground state.", "r²SCAN+U can choose the wrong magnetic order, or give one to a crystal that really has none."], "caution": "Some of these results are doubtful; see the notes after them.", "values": {"refractive_index_at_long_wavelengths": 2.29, "electronic_permittivity": 5.25, "refractive_index_at_589_nm": 2.51, "refractive_index_at_589_nm_by_polarisation": {"perpendicular to the ab plane": 2.32, "along b": 2.58, "along a": 2.63}, "birefringence_at_long_wavelengths": 0.191, "birefringence_at_589_nm": 0.308, "abbe_number": null, "onset_of_direct_absorption_at_1_per_μm_eV": 2.54, "onset_above_band_gap_eV": 0.02, "onset_of_direct_absorption_at_10_per_μm_eV": 2.74, "direct_absorption_at_589_nm_per_μm": 0, "efficiency_of_an_ideal_solar_cell_0.5_μm_thick_by_direct_absorption_percent": 11.6}, "structure": {"cell": {"a": 5.096, "b": 8.797, "c": 5.078, "beta": 109.84}, "sites": [["Li", "2a", 0, 0, 0], ["Li", "2a", 0, 0.3205, 0], ["Li", "2a", 0, 0.6563, 0], ["Li", "2b", 0, 0.1594, 0.5], ["Fe", "2b", 0, 0.8263, 0.5], ["Ru", "2b", 0, 0.4923, 0.5], ["O", "4c", 0.2267, 0.6558, 0.7347], ["O", "4c", 0.2406, 0.4863, 0.2707], ["O", "4c", 0.2468, 0.3377, 0.7319]], "relaxed_in": "r²SCAN+U (U = 2.5 eV on Fe)", "starting_structure": "a calculated one from the Open Quantum Materials Database"}, "ground_state": {"method": "r²SCAN+U", "program": "dft", "energy_above_hull_meV_per_atom": 1, "magnetic_order": "antiferromagnetic"}, "notes_on_the_results": {"notes": ["Every transition is moved up by 1.14 eV, which makes the least direct gap 2.52 eV, as in HSE06. That is also its band gap.", "The transition across r²SCAN+U's least direct gap is weak: its Kane energy 2|p|²/m is 0.08 eV, as a mean over polarisations. No transition at that point up to 3.0 eV higher has a mean Kane energy of 1 eV.", "Some polarisation reaches 1 per μm at 2.52 eV, and at 2.67 eV all of them do, a spread of 0.15 eV. The first polarisation lies along b and the last nearly perpendicular to the ab plane, 90° apart.", "Up to 10 eV, the mean ε₂, smoothed by 0.1 eV, has 5 peaks, of which the lowest in energy and the most prominent are 5.2 at 2.9 eV, 5.6 at 4.1 eV, 3.8 at 5.1 eV and 7.0 at 7.5 eV.", "The mean index rises by 0.4041 from 656 to 486 nm, for an Abbe number of 3.7, which doesn't count, since the crystal absorbs at or near those wavelengths.", "Sunlight (AM1.5G) offers 6.0 mA/cm² above the band gap of 2.52 eV, of which a film 500 nm thick on a mirror, with no reflection at its front, absorbs 5.7. With only the radiative loss of a perfect absorber with that gap, a film's efficiency would be 11.6%.", "HSE06 can hold up moments and open a false gap in a compound of a 4d or 5d metal that is really a metal, as many ruthenates and molybdates are.", "The remaining notes are on the crystal's structure and ground state.", "The crystal has moments on Ru, which has no U, and in our tests on such compounds the gap in r²SCAN+U was typically a third of HSE06's.", "The ground state leaves out spin–orbit coupling, which is strong on Ru, and can change or remove the moments, and with them the order and any gap."]}, "run_times": {"this_property": ["HSE06 single point with band energies (24 atoms, 32 k-points, bands at 4 k-points, spin-polarised): 66 s on 16 vCPUs (Intel Xeon).", "r²SCAN+U single point with independent-particle optics (24 atoms, 225 k-points, 155 bands, k·p interpolation between the k-points, spin-polarised): 3.1 min on 16 vCPUs (Intel Xeon).", "r²SCAN+U single point with independent-particle optics (24 atoms, 225 k-points, 1 k-point for the optics, 49 empty bands, spin-polarised): 29 s on 16 vCPUs (AMD EPYC).", "Together these used 75 vCPU-minutes."]}}